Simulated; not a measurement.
{"formula": "PtGeS", "space_group": "Pca2_1", "property": "electric field gradients and quadrupole couplings", "method": {"name": "r²SCAN", "program": "dft", "known_error": "In our tests on 74 crystals, 83 quadrupole couplings of various elements lay typically 10% from the measured ones, and within 25% four times in five, though small ones can be far off."}, "notes": ["The gradients are for atoms at rest. Vzz is the tensor's principal value of largest size. A coupling is the size of eQVzz/h, for the isotope's tabulated quadrupole moment Q (Stone, IAEA, INDC(NDS)-0833, 2021).", "Spin–orbit coupling is left out, which can move the gradients at and beside Pt. In our tests it moved some heavy elements' by next to nothing, and Bi's in Bi₂Se₃ by over half."], "values": {"sites": {"Pt": {"Vzz_1e21_V_per_m2": null}, "Ge": {"Vzz_1e21_V_per_m2": 12.7, "asymmetry": 0.05, "isotope": "73Ge", "quadrupole_coupling_size_MHz": 60.2, "highest_NQR_line_MHz": 10.0}, "S": {"Vzz_1e21_V_per_m2": 0.74, "asymmetry": 0.71, "Vzz_axis": "towards a neighbouring Ge", "isotope": "33S", "quadrupole_coupling_size_MHz": 1.24, "highest_NQR_line_MHz": 0.672}}}, "structure": {"cell": {"a": 5.896, "b": 5.935, "c": 5.869}, "sites": [["Pt", "4a", 0.0031, 0.2497, 0], ["Ge", "4a", 0.1132, 0.1318, 0.3864], ["S", "4a", 0.1136, 0.637, 0.1109]], "relaxed_in": "r²SCAN", "starting_structure": "a calculated one from the Materials Project"}, "ground_state": {"method": "r²SCAN", "program": "dft", "energy_above_hull_meV_per_atom": 0, "magnetic_order": "none"}, "notes_on_the_results": {"notes": ["In 10²¹ V/m², Vzz comes out as −3.98 (asymmetry 0.72) at Pt. That isn't given as a value, since it's what is left of large parts that cancel, on which our codes have disagreed.", "By Löwdin's projections, S's p orbital along the axis of Vzz holds 1.43 electrons, and the two across it 1.55 each on average. These counts move charge from anions to cations, so they compare only between sites with like neighbours, and to about 0.03 electron. So small an imbalance says little about the gradient.", "The remaining notes are on the crystal's structure and ground state.", "At its size, the gap in r²SCAN is typically 20 to 40% too narrow, by our tests, and can be under half the real one."]}, "run_times": {"this_property": ["r²SCAN single point with electric field gradients (12 atoms, 200 k-points): 14 s on 4 vCPUs (AMD EPYC).", "r²SCAN single point (12 atoms, 200 k-points): 19 s on 4 vCPUs (AMD EPYC).", "Together these used 2.2 vCPU-minutes."]}}